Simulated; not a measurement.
{"series": "The step along [011] between Al-ended (100) terraces, on the (5 -1 1) faces of B2 crystals", "what_changes": "the crystal", "about": "These values are gathered from the members' own records, and the series may have further members that aren't given here. A pair of members is compared in the methods that have both. The methods disagree on it if two put it in opposite orders, each by more than any stated margin, and it's otherwise too close to tell if one is within that margin. Signs are counted likewise. A percentage is null where the mean size is within the margin. Agreement between methods doesn't show that they're right.", "quantities": [{"quantity": "the step's energy, in meV/Å, with its lowest ending and the chemical potentials midway", "methods_and_checks": ["Single points in VASP on PBEsol's structures, each stretched to the method's own bulk lattice, at 0 K and with no reconstruction. The slabs are about 18 Å thick, with 0.3 eV of smearing. The method missed our check against 13 measured step energies: r²SCAN+rVV10 was within 20% on Cu, Ag, Pt and Pb, but far off on TiN(111) and Nb(110). Its dipoles were 28% and 76% under two measured ones."], "members": [{"member": "NiAl", "r²SCAN+rVV10": 109.5, "PBEsol": 94.5, "RPBE": 34.8, "LDA": 100.5}, {"member": "RuAl", "r²SCAN+rVV10": 346.8, "PBEsol": 311.9, "RPBE": 270.6, "LDA": 312.6}], "agreement": {"margin": 3.0, "all methods": {"on_each_member's_sign": {"agree": 2, "disagree": 0}, "on_each_pair's_order": {"agree": 1, "disagree": 0}}, "PBEsol against r²SCAN+rVV10": {"on_each_member's_sign": {"agree": 2, "disagree": 0}, "on_each_pair's_order": {"agree": 1, "disagree": 0}, "mean_difference": -25.0, "mean_absolute_difference_as_percent_of_the_mean_size": 10.9, "mean_absolute_difference_in_changes_between_members_as_percent_of_their_mean_size": 8.4}, "RPBE against r²SCAN+rVV10": {"on_each_member's_sign": {"agree": 2, "disagree": 0}, "on_each_pair's_order": {"agree": 1, "disagree": 0}, "mean_difference": -75.4, "mean_absolute_difference_as_percent_of_the_mean_size": 33.1, "mean_absolute_difference_in_changes_between_members_as_percent_of_their_mean_size": 0.6}, "LDA against r²SCAN+rVV10": {"on_each_member's_sign": {"agree": 2, "disagree": 0}, "on_each_pair's_order": {"agree": 1, "disagree": 0}, "mean_difference": -21.6, "mean_absolute_difference_as_percent_of_the_mean_size": 9.5, "mean_absolute_difference_in_changes_between_members_as_percent_of_their_mean_size": 10.6}}}, {"quantity": "the step's dipole, in debye for each period, with its lowest ending and the chemical potentials midway", "methods_and_checks": ["Single points in VASP on PBEsol's structures, each stretched to the method's own bulk lattice, at 0 K and with no reconstruction. The slabs are about 18 Å thick, with 0.3 eV of smearing. The method missed our check against 13 measured step energies: r²SCAN+rVV10 was within 20% on Cu, Ag, Pt and Pb, but far off on TiN(111) and Nb(110). Its dipoles were 28% and 76% under two measured ones."], "members": [{"member": "NiAl", "r²SCAN+rVV10": 0.05, "PBEsol": -0.163, "RPBE": -0.171, "LDA": 0.059}, {"member": "RuAl", "r²SCAN+rVV10": -0.777, "PBEsol": -0.71, "RPBE": -0.735, "LDA": -0.705}], "agreement": {"margin": 0.02, "all methods": {"on_each_member's_sign": {"agree": 1, "disagree": 1}, "on_each_pair's_order": {"agree": 1, "disagree": 0}}, "PBEsol against r²SCAN+rVV10": {"on_each_member's_sign": {"agree": 1, "disagree": 1}, "on_each_pair's_order": {"agree": 1, "disagree": 0}, "mean_difference": -0.073, "mean_absolute_difference_as_percent_of_the_mean_size": 33.9, "mean_absolute_difference_in_changes_between_members_as_percent_of_their_mean_size": 33.9}, "RPBE against r²SCAN+rVV10": {"on_each_member's_sign": {"agree": 1, "disagree": 1}, "on_each_pair's_order": {"agree": 1, "disagree": 0}, "mean_difference": -0.0895, "mean_absolute_difference_as_percent_of_the_mean_size": 31.8, "mean_absolute_difference_in_changes_between_members_as_percent_of_their_mean_size": 31.8}, "LDA against r²SCAN+rVV10": {"on_each_member's_sign": {"agree": 2, "disagree": 0}, "on_each_pair's_order": {"agree": 1, "disagree": 0}, "mean_difference": 0.0405, "mean_absolute_difference_as_percent_of_the_mean_size": 9.8, "mean_absolute_difference_in_changes_between_members_as_percent_of_their_mean_size": 7.6}}}]}